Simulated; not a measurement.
{"formula": "Lu2TiO5", "space_group": "C2/c", "property": "elastic stiffness", "method": {"name": "r²SCAN, from the stresses under strains of about 1% with the atoms relaxed, at 0 K", "program": "dft", "known_error": "In our tests of r²SCAN on semiconductors and insulators without moments, the bulk modulus was typically 6% from the measured one (167 crystals), and the shear modulus 4%, mostly too high (57)."}, "notes": ["The constants are the independent ones, in Voigt's notation, with x along a and y in the plane of a and b.", "The first three moduli are a polycrystal's, as Hill's means of Reuss's and Voigt's bounds, and they give the sound speeds and the Debye temperature. The hydrostatic bulk modulus is a single crystal's, in the limit of zero pressure. The minimum conductivity is Cahill's estimate of what vibrations alone would carry in the same solid fully disordered, at high temperature, and isn't the crystal's.", "An elastically stable crystal can still have unstable vibrations.", "The remaining notes are on the crystal's structure and ground state.", "In a wide-gap oxide of Ti, V, Nb, Ta, Mo or W, the gap in r²SCAN is typically 0 to 15% below the measured edge of absorption, by our tests."], "caution": "The crystal's structure or ground state is in some doubt; see the notes after the results.", "structure": {"cell": {"a": 11.428, "b": 5.192, "c": 7.387, "beta": 113.73}, "sites": [["Lu", "8f", 0.1395, 0.489, 0.2552], ["Ti", "4a", 0, 0, 0], ["O", "4e", 0, 0.169, 0.25], ["O", "8f", 0.0741, 0.3188, 0.9584], ["O", "8f", 0.1704, 0.1501, 0.6405]], "relaxed_in": "r²SCAN", "starting_structure": "a calculated one from the Alexandria database"}, "values": {"bulk_modulus_GPa": 163, "shear_modulus_GPa": 65.7, "young_modulus_GPa": 174, "poisson_ratio": 0.32, "elastically_stable": true, "elastic_constants_GPa": {"C11": 306, "C12": 138, "C13": 128, "C22": 282, "C23": 78.6, "C33": 227, "C44": 48.5, "C55": 68.7, "C66": 73.8, "C15": 22.9, "C25": 23.8, "C35": -18.3, "C46": 14.2}, "density_g_per_cm3": 7.91, "hydrostatic_bulk_modulus_GPa": 159, "bulk_modulus_bounds_GPa": [159, 167], "shear_modulus_bounds_GPa": [61.9, 69.6], "universal_anisotropy_index": 0.67, "bulk_over_shear_modulus": 2.48, "young_moduli_along_x_y_z_GPa": [192, 213, 159], "linear_compressibilities_along_x_y_z_per_TPa": [1.02, 2.22, 3.04], "longitudinal_sound_speed_km_per_s": 5.63, "transverse_sound_speed_km_per_s": 2.88, "mean_sound_speed_km_per_s": 3.23, "debye_temperature_K": 414, "minimum_lattice_thermal_conductivity_W_per_m_K": 1.2}, "ground_state": {"method": "r²SCAN", "program": "dft", "energy_above_hull_meV_per_atom": 65, "magnetic_order": "none"}, "notes_on_the_results": {"notes": ["The remaining notes are on the crystal's structure and ground state.", "The crystal lies 65 meV per atom above another structure of this formula, one from the Materials Project in space group Pnma."]}, "run_times": {"this_property": ["r²SCAN relaxation in a fixed cell for the elastic constants, 9 runs (16 atoms, 100 k-points): from 9 s (2 steps) to 28 s (5 steps) on 16 vCPUs (AMD EPYC), summing to 2.8 min."]}}